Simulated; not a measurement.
{"formula": "PbBe2(BO3)2", "space_group": "P-1", "property": "band gap", "method": {"name": "HSE06, without phonons or spin–orbit coupling, but for the values that name the coupling", "program": "dft", "known_error": "In our tests on 56 compounds of Tl, Pb or Bi, HSE06 without spin–orbit coupling missed the measured gap by 0.5 eV on average, and was usually too wide."}, "notes": ["HSE06's band edges were sought on its k-mesh, at points where the ground state's bands lie at or near their edges, and where its own levels pointed to a narrower gap. So a place that symmetry doesn't fix is usually taken from those bands, and is only rough.", "The change that spin–orbit coupling makes to the gap is from HSE06 made self-consistent with it.", "In our tests on 16 gaps under 4 eV, HSE06 with the coupling was 0.2 eV narrower than measured on average, and it can be 1 eV narrower in an ionic crystal.", "Coordinates of k are in the reciprocal axes of the conventional cell."], "values": {"band_gap_eV": 4.89, "gap_type": "indirect", "valence_top_at": "near k = (0.31, 0, −0.29)", "conduction_bottom_at": "zone-boundary point k = (0, 0.5, 0)", "least_direct_gap_eV": 5.25, "least_direct_gap_at": "zone-boundary point k = (0.5, 0, 0)", "band_gap_with_spin_orbit_eV": 4.51, "least_direct_gap_with_spin_orbit_eV": 4.86}, "structure": {"cell": {"a": 4.701, "b": 4.698, "c": 6.214, "alpha": 83.79, "beta": 73.39, "gamma": 61.58}, "sites": [["Pb", "1a", 0, 0, 0], ["Be", "2i", 0.4199, 0.3526, 0.6406], ["B", "2i", 0.2582, 0.2869, 0.2933], ["O", "2i", 0.0265, 0.4695, 0.7501], ["O", "2i", 0.3486, 0.9702, 0.2585], ["O", "2i", 0.4853, 0.3523, 0.3561]], "relaxed_in": "r²SCAN", "starting_structure": "a calculated one from the Alexandria database"}, "ground_state": {"method": "r²SCAN", "program": "dft", "energy_above_hull_meV_per_atom": 61, "band_gap_eV": 3.98, "band_gap_with_spin_orbit_eV": 3.61, "magnetic_order": "none"}, "run_times": {"this_property": ["HSE06 single point with band energies, 2 runs (11 atoms): 9 s (32 k-points, bands at 1 k-point) and 12 s (48 k-points, bands at 5 k-points) on 16 vCPUs (Intel Xeon).", "HSE06+SOC single point with band energies (11 atoms, 32 k-points, bands at 1 k-point): 39 s on 16 vCPUs (Intel Xeon).", "Together these used 16 vCPU-minutes."]}}